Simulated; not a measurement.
{"formula": "YZrFe4Si4", "space_group": "P4/mmm", "property": "magnetic ground state among collinear orders", "method": {"name": "r²SCAN", "program": "dft", "known_error": "On metals of V to Ni other than oxides and halides in our tests, it told rightly whether a magnet has a net moment or is an antiferromagnet in 82 of 96, made strong magnets' net moments 14% too large on average, and gave moments to 13 of 22 that have no magnetic order. Its competing phases and elements may have used any of our builds. Put on one zero, their energies agreed within 0.13 meV per atom in nine of ten, but about one magnetic run in fifty ended in another state."}, "notes": ["The moments are spins alone, and a site's is that within a sphere whose radius is about 0.4 of its atom's shortest bond.", "A label such as Si1 counts that element's sites, in the structure's order.", "Moments that are too large can reverse the polarisation's sign, as they do in iron.", "r²SCAN puts the magnetic metals Cr, Fe and Co too low in energy beside many of their compounds, so one that has been made can seem unstable, most of all where that element is among its competing phases.", "In our tests r²SCAN made most magnetic metals' net moments too large, a few by over half. A weak moment can be several times too large, and even a large one may not be real."], "caution": "Some of these results are doubtful; see the notes after them.", "values": {"magnetic_order": "ferromagnetic", "kind_of_order_is_decided_in_this_method": true, "net_moment_μB_per_formula_unit": 10.08, "magnetisation_T": 0.79, "site_moments_μB": {"Zr": 0.05, "Fe": 2.58, "Si1": -0.05, "Si2": -0.05}, "spin_polarisation_at_fermi_level_percent": -26, "list_of_orders": [{"order": "parallel spins", "energy_meV_per_magnetic_atom": 0}, {"order": "spins opposed in none of the Fe–Fe pairs at 2.67 Å, all at 5.18 Å and none at 5.33 Å", "energy_meV_per_magnetic_atom": 10.9}, {"order": "spins opposed in none of the Fe–Fe pairs at 2.67 Å, none at 5.18 Å and 1/5 at 5.33 Å", "energy_meV_per_magnetic_atom": 15.9}, {"order": "spins opposed in none of the Fe–Fe pairs at 2.67 Å, all at 5.18 Å and 1/5 at 5.33 Å", "energy_meV_per_magnetic_atom": 32}, {"order": "spins opposed in all of the Fe–Fe pairs at 2.67 Å, none at 5.18 Å and none at 5.33 Å", "energy_meV_per_magnetic_atom": 201}]}, "structure": {"cell": {"a": 3.769, "c": 10.509}, "sites": [["Y", "1a", 0, 0, 0], ["Zr", "1d", 0.5, 0.5, 0.5], ["Fe", "4i", 0, 0.5, 0.2537], ["Si", "2g", 0, 0, 0.3901], ["Si", "2h", 0.5, 0.5, 0.1146]], "relaxed_in": "r²SCAN", "starting_structure": "a calculated one, made by putting other elements into a structure from the Materials Project or the Crystallography Open Database and relaxing it with the learned potential PET-OMat"}, "ground_state": {"method": "r²SCAN", "program": "dft", "energy_above_hull_meV_per_atom": 15}, "notes_on_the_results": {"notes": ["By their coarse meshes of k-points, the list's energies can be several meV off.", "The polarisation is averaged over about 0.1 eV, and is negative since it favours the minority spin.", "This is the lowest state found from 31 collinear starts. The list's distances and energies, per Fe, are from rougher runs with fewer k-points, on one structure close to the final one. With the two compared states relaxed and with the full k-points, the best other state of short period (spins opposed in none of the pairs at 2.67 Å, all at 5.18 Å and 1/5 at 5.33 Å) lies 31 meV per Fe higher. An order that turns over less often, as with two layers up and two down, or unevenly, as with one spin in four, lies closer to parallel spins, at +11.5 meV per Fe with the full k-points, but isn't counted as the best other state. At least one more order whose period is longer than the shortest in its direction lies closer too, and isn't counted either. The list leaves out further states, from +159 up."]}}